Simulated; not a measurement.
{"formula": "Sc2Pd3Au4", "space_group": "C2/m", "property": "optical response and colour of a metal", "method": {"name": "r²SCAN", "program": "dft", "known_error": "In our tests on 21 metals, its reflectance near 633 nm missed the measured one by 4 percentage points in the median, but by 19 to 28 in copper, TiN and AuAl₂, and in an earlier test by 38 in VN."}, "notes": ["The spectrum is that of independent particles, without local fields or spin–orbit coupling. The free electrons' damping isn't calculated, but taken as 0.1 eV. The transitions between bands are smeared by 0.1 eV, and their lifetimes, which would smooth peaks and dips, are left out.", "A reflectance is a flat surface's at normal incidence, and the colour is that of its mirror reflection in daylight. They and ε are means over polarisations. The film is free-standing and has that mean ε, and the sunlight is AM1.5G. The sphere is far smaller than the wavelength, and a value for a range is a mean over photon energy. The dip is the lowest clear local minimum from 390 to 750 nm, and its place is only rough.", "r²SCAN puts the filled d bands of Au too high, so any transitions from them begin too low, in a true metal by some tenths of an eV.", "The lowest plasmon is taken as the first energy at which ε₁ rises through zero with an ε₂ under 2, or under 5 if that zero is sharp. The strongest peak of energy loss can lie far higher. Over 8 eV ε₁ often grazes zero, so the plasmon can be many eV wide, and another zero could have counted. Its energy hasn't been tested against measurement."], "structure": {"cell": {"a": 9.283, "b": 4.071, "c": 8.57, "beta": 110.35}, "sites": [["Sc", "4i", 0.3281, 0, 0.7673], ["Pd", "2a", 0, 0, 0], ["Pd", "4i", 0.3332, 0, 0.4431], ["Au", "4i", 0.0047, 0, 0.3344], ["Au", "4i", 0.3349, 0, 0.1098]], "relaxed_in": "r²SCAN", "starting_structure": "a calculated one from the Alexandria database"}, "values": {"unscreened_plasma_energy_of_free_electrons_eV": 4.28, "least_unscreened_plasma_energy_over_polarisations_eV": 4.0, "polarisation_of_plasmon_and_onset": "none, as they are those of the mean ε", "lowest_plasmon_eV": 10.11, "interband_onset_eV": null, "reflectance_percent": {"450 nm": 49, "550 nm": 48, "633 nm": 48, "650 nm": 48}, "permittivity_at_633_nm": {"ε1": 4.0, "ε2": 18}, "dip_in_reflectance": {"wavelength_nm": 580, "reflectance_percent": 47}, "interband_ε2": {"0.5 eV": 52, "0.75 eV": 29, "1 eV": 32, "1.25 eV": 22, "1.5 eV": 15, "2 eV": 17, "3 eV": 18, "5 eV": 7.0}, "colour_CIELAB": {"L*": 75, "a*": 0, "b*": -1, "C*": 1}, "sunlight_absorbed_by_an_opaque_piece_percent": 45, "daylight_through_a_10_nm_film_percent": 26, "width_of_hyperbolic_range_eV": 0.0, "absorption_of_a_small_sphere_in_water_um2_per_um3": {"400 to 700 nm": 13, "700 to 1350 nm": 6.7}, "mean_interband_ε2_from_800_to_2500_nm": 28}, "ground_state": {"method": "r²SCAN", "program": "dft", "energy_above_hull_meV_per_atom": 38, "magnetic_order": "none"}, "notes_on_the_results": {"notes": ["The free electrons' plasma energy is 4.28 eV (4.4 along b, 4.4 at 54° from c and 4.0 at 33° from a). The mean ε₁ first rises through zero at 1.52 eV, but with an ε₂ of 16 that is too damped to count as a plasmon. The lowest zero that is sharp, or has little loss, is the plasmon at 10.11 eV.", "The mean ε₂ of the transitions between bands is already over 1 at 0.3 eV, the lowest energy that is looked at, so no onset is given. A clear window, in which it stays under 1 just above the plasmon, is looked for only where the plasmon lies under 5 eV.", "At 633 nm, depending on the polarisation, the reflectance runs from 43 to 51%, a contrast of 8 points.", "The absorption of a small sphere of it in water has no strong, clear peak between 0.5 and 5 eV, but rises to 76 μm² per μm³ by 5 eV. The sphere's plasmon needs ε₁ near −3.5 and a small ε₂.", "From 3.23 eV to 3.48 eV, ε₁ is negative for one polarisation and positive for another, and that is the widest of several such stretches. But to count as hyperbolic it has to be larger in size than ε₂ in both, and no such range is 0.05 eV wide. Within that stretch it comes nearest at 3.34 eV, where ε is −2.7 + 20i nearly perpendicular to the bc plane and 2.5 + 18i along b."]}, "run_times": {"this_property": ["r²SCAN single point with independent-particle optics (9 atoms, 480 k-points, 240-point k-mesh for the optics, 149 bands, k·p interpolation between the k-points): 60 s on 16 vCPUs (AMD EPYC)."]}}